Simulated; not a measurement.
{"subject": "A step of wet etching: the Ge–Si bond of GeH₂(SiH₃)–SiH₃, attacked in water by F⁻, with 3 further water molecules", "context": "The cluster is a free molecule that stands for one site of SiGe, with no lattice to hold it. The etchant is met in ammonium fluoride and buffered HF. Clusters and etchants are crossed systematically, so this needn't be a workable etch, and one step's rate isn't a film's etch rate.", "cluster_smiles": "[SiH3][GeH2:1][SiH3:2]", "etchant_smiles": "[F-:3]", "numbered_atoms": "1 is the centre, 2 leaves it, and 3 or an atom like it attacks. Protons on N, O, S and halogens are free to move, so the names are of the starting forms.", "total_charge": -1, "method": {"search": "A learned potential (OrbMol-v2), with a correction for the solvent that we fitted to DFT, searched at random for the complexes, intermediates and saddles, with protons passing directly or by way of the other molecules. It kept only paths on which the named etchant breaks the named bond, though a water may bind the centre too, and which leave the cluster's other bonds whole. So an attack by another of the molecules, on another bond or on a capping group may be faster. Most of that search ran on a quicker network that we taught to copy the potential, which then refined the lowest. All structures are closed shells, so no path by way of radicals, or of the solid's own electrons and holes, was searched.", "structures_and_vibrations": "B3LYP-D4 in PySCF, in a C-PCM continuum of water with SMD's radii (but at least 2 Å for metals), then converged the lowest candidates, followed each saddle downhill to both its ends by relaxations in short steps, and gave the vibrations, by differences of its forces. Its basis is def2-SVP on H to F, and def2-TZVP on heavier atoms without the main groups' f functions, with diffuse functions on N, chalcogens and halogens. Every structure, vibration and energy here is from DFT or beyond. ", "energies": "Final energies are single points by PySCF, in the def2-TZVPD basis with density fitting, in SMD's continuum of water at 25 °C, with SMD18's radii for Br and I and at least 2 Å for each metal. Elements past Kr have def2's scalar-relativistic core potentials, and there is no other relativity, no spin–orbit coupling and no counterpoise correction. The second continuum is C-PCM, with 1.2 times the van der Waals radii (1.32 Å for H, and at least 2.4 Å for metals) and no surface tensions. The values in a vacuum are on the same structures. There most ions with two or more negative charges don't bind their last electrons, which only the basis holds in. CCSD(T) is a composite estimate of its basis limit in a vacuum, with ωB97M-V's solvation energy added: Hartree–Fock in quadruple zeta, MP2's correlation extrapolated from triple and quadruple zeta (both by PySCF), and Psi4's DLPNO-CCSD(T) less its local MP2 in triple zeta, with its normal cut-offs, but for a tight one on pairs and looser ones on triples. The bases are jun-cc-pV(n+d)Z for H, B to F and Al to Cl, cc-pwCVnZ for the d block, and aug-cc-pwCVnZ less its highest diffuse shell for the heavier p block, with core potentials from Cu on. The d block's outer cores and the heavier p block's d shells are correlated, and other cores are frozen. On 14 small reactions of ours, the local approximation was 0.014 eV (0.6% of their mean size) from canonical CCSD(T) on average, and at most 0.04 eV (3%), and bound every complex a little too weakly.", "charges_and_bond_orders": "Charges, Wiberg's bond orders (both in intrinsic atomic orbitals) and frontier levels are ωB97M-V's in SMD. Atoms are numbered by their lines in that point's own structure, and angles are in degrees.", "free_energies": "A free energy adds to each method's energy the zero-point and thermal terms of a rigid rotor and harmonic oscillator, with Grimme's free-rotor entropy for soft modes, at 1 mol/L. Each state is the lowest arrangement that was found for it, with no symmetry number or entropy of conformers, so values are for one bond. Changes of conformer and of hydrogen bonds, the moves of protons away from an intermediate's centre or within the reactants' and products' complexes, and a metal's uptake of water are all taken to be fast.", "barriers_and_rates": "The barrier is the largest rise in free energy along the path, from the separate reactants, their complex, or any intermediate that is reached before that rise's top. B3LYP-D4, with estimated thermal terms, judges which minima off the path are so reached. But where such a minimum seemed deep enough to raise the barrier, and its way in lay within about 30 kJ/mol of that top, ωB97M-V at 25 °C settles it for all methods. Every method's barrier is along the path that is lowest by ωB97M-V, which needn't be its own lowest. Rates are Eyring's, with no tunnelling or recrossing. The continuum is that of pure water at 25 °C at every temperature, which is a rough stand-in for a hot or concentrated bath, and its own entropy is counted in the energy. Bringing molecules together costs a gas's entropy here, so a barrier from the separate reactants probably grows too fast with temperature, by roughly 15 kJ/mol in 100 K, and these rates give no reliable activation energy."}, "known_errors": "These calculations missed their check against measurements, in every method. On 31 measured rates of molecules in water, ωB97M-V's barriers are 13 kJ/mol (17%) off on average, which is over a hundredfold in rate. It orders 49 of 53 clearly different pairs of molecules' rates rightly, but its differences are about as far off as the measured ones are large. Against 19 etch rates of Si, Ge and their compounds, each taken as one site's barrier, it's 27 kJ/mol (30%) off, and orders only 16 of 21 clear pairs rightly, so it doesn't predict selectivities. Its 22 activation energies are 30 kJ/mol (51%) too low on average. No molecule tested an oxidation, fluoride's attack on Si, or any bond of Si or Ge but Si–O, and nothing tested HfO₂, ZrO₂, a low-k film or any III–V compound but AlN. For bonds of Ge, ωB97M-V rightly makes SiGe slower than Si in TMAH, but with a barrier 40 kJ/mol (46%) too high. That of Ge in H₂O₂ is 57 (83%) too high, which wrongly makes it slower than Si there, though it really etches far faster. In our own tests, three new searches in place of the one, with an earlier and less thorough way of following them up, moved 102 barriers by 4 kJ/mol (6%) on average, 13 of them by over 10, and by at most 26. Converging and vibrating the structures again in a triple-zeta basis on every atom moved 21 smaller cases' barriers by 1.2 kJ/mol (1.4%) on average, and by at most 4. The forces leave out the grid's response. Adding it, on a finer grid, moved 34 structures' free energies by 0.3 kJ/mol on average (0.4% of a typical barrier), and by at most 3.", "separate_reactants": {"about": "The zero of every level is the cluster alone at 1 mol/L, and the etchant together with its waters at 1 mol/L, each in the continuum.", "cluster": {"centre": "Ge2", "centre's_charge": 0.05, "centre's_neighbours": [{"atoms": "Ge2–Si3", "group": "SiH₃, which leaves", "length_ang": 2.391, "bond_order": 1.0, "charge": 0.44}, {"atoms": "Ge2–Si1", "group": "SiH₃", "length_ang": 2.391, "bond_order": 1.0, "charge": 0.44, "angle_from_the_leaving_atom": 111}, {"atoms": "Ge2–H7", "group": "H", "length_ang": 1.545, "bond_order": 0.97, "charge": -0.07, "angle_from_the_leaving_atom": 109}, {"atoms": "Ge2–H8", "group": "H", "length_ang": 1.545, "bond_order": 0.97, "charge": -0.07, "angle_from_the_leaving_atom": 109}], "highest_filled_eV": -9.633, "lowest_empty_eV": 1.108}, "etchant_with_its_waters": {"molecules": "F⁻ + 3 H₂O", "highest_filled_eV": -11.043, "imaginary_modes_counted_as_real_per_cm": ["44i"]}}, "mechanism": "direct: no adduct of the new group was found to lie on the path", "lowest_path_found": [{"point": "the reactants' complex", "molecules": "GeSi₂H₈ + F⁻ + 3 H₂O", "free_energy_at_25_C_kJ_per_mol": {"ωB97M-V": 36.4, "PBE0-D3(BJ)": 36.8, "r²SCAN-D4": 35.7, "LC-ωPBE-D3(BJ)": 37.0, "CCSD(T)": 39.3, "ωB97M-V in C-PCM": 43.6}, "energy_without_thermal_terms_by_ωB97M-V_kJ_per_mol": -21.7, "centre": "Ge2", "centre's_charge": 0.05, "centre's_neighbours": [{"atoms": "Ge2–Si3", "group": "SiH₃, which leaves", "length_ang": 2.39, "bond_order": 1.0, "charge": 0.43}, {"atoms": "Ge2–Si1", "group": "SiH₃", "length_ang": 2.39, "bond_order": 1.0, "charge": 0.43, "angle_from_the_leaving_atom": 112}, {"atoms": "Ge2–H11", "group": "H", "length_ang": 1.547, "bond_order": 0.97, "charge": -0.07, "angle_from_the_leaving_atom": 108}, {"atoms": "Ge2–H12", "group": "H", "length_ang": 1.542, "bond_order": 0.97, "charge": -0.07, "angle_from_the_leaving_atom": 111}]}, {"point": "saddle 1", "what": "Between the two ends of its descents, Ge2–F4 forms, Ge2–O6 forms and Ge2–Si3 breaks.", "unstable_mode_per_cm": "66i", "that_mode_mostly_changes": ["Ge2–O6", "Ge2–Si3"], "free_energy_at_25_C_kJ_per_mol": {"ωB97M-V": 168.5, "PBE0-D3(BJ)": 174.1, "r²SCAN-D4": 174.2, "LC-ωPBE-D3(BJ)": 187.6, "CCSD(T)": 184.2, "ωB97M-V in C-PCM": 164.7}, "energy_without_thermal_terms_by_ωB97M-V_kJ_per_mol": 112.5, "centre": "Ge2", "centre's_charge": 0.7, "centre's_neighbours": [{"atoms": "Ge2–Si3", "group": "SiH₃, which leaves", "length_ang": 3.986, "bond_order": 0.03, "charge": -0.27}, {"atoms": "Ge2–Si1", "group": "SiH₃", "length_ang": 2.393, "bond_order": 0.97, "charge": 0.41, "angle_from_the_leaving_atom": 66}, {"atoms": "Ge2–F4", "group": "F", "length_ang": 1.833, "bond_order": 0.56, "charge": -0.62, "hydrogen_bonds_accepted": 0, "angle_from_the_leaving_atom": 140}, {"atoms": "Ge2–O6", "group": "OH₂", "length_ang": 3.339, "bond_order": 0, "charge": -0.78, "hydrogen_bonds_accepted": 1, "angle_from_the_leaving_atom": 53}, {"atoms": "Ge2–H11", "group": "H", "length_ang": 1.539, "bond_order": 0.94, "charge": -0.09, "angle_from_the_leaving_atom": 118}, {"atoms": "Ge2–H12", "group": "H", "length_ang": 1.535, "bond_order": 0.94, "charge": -0.09, "angle_from_the_leaving_atom": 60}]}, {"point": "intermediate 1", "what": "an intermediate with the bond broken and a new group on the centre", "molecules": "GeSiH₇OF + SiH₃⁻ + 2 H₂O", "free_energy_at_25_C_kJ_per_mol": {"ωB97M-V": 163.0, "PBE0-D3(BJ)": 168.4, "r²SCAN-D4": 165.1, "LC-ωPBE-D3(BJ)": 183.0, "CCSD(T)": 182.1, "ωB97M-V in C-PCM": 154.7}, "energy_without_thermal_terms_by_ωB97M-V_kJ_per_mol": 102.4, "centre": "Ge2", "centre's_charge": 0.69, "centre's_neighbours": [{"atoms": "Ge2–Si3", "group": "SiH₃, which leaves", "length_ang": 4.472, "bond_order": 0, "charge": -0.29}, {"atoms": "Ge2–Si1", "group": "SiH₃", "length_ang": 2.391, "bond_order": 0.98, "charge": 0.41, "angle_from_the_leaving_atom": 64}, {"atoms": "Ge2–F4", "group": "F", "length_ang": 1.884, "bond_order": 0.48, "charge": -0.67, "hydrogen_bonds_accepted": 0, "angle_from_the_leaving_atom": 133}, {"atoms": "Ge2–O6", "group": "OH₂", "length_ang": 2.422, "bond_order": 0.2, "charge": -0.76, "hydrogen_bonds_accepted": 0, "angle_from_the_leaving_atom": 48}, {"atoms": "Ge2–H11", "group": "H", "length_ang": 1.533, "bond_order": 0.94, "charge": -0.1, "angle_from_the_leaving_atom": 65}, {"atoms": "Ge2–H12", "group": "H", "length_ang": 1.534, "bond_order": 0.94, "charge": -0.1, "angle_from_the_leaving_atom": 129}]}, {"point": "saddle 2", "what": "Between the two ends of its descents, H19 moves from O6 to Si3.", "unstable_mode_per_cm": "1060i", "that_mode_mostly_changes": ["O6–H19", "Si3–H19"], "free_energy_at_25_C_kJ_per_mol": {"ωB97M-V": 165.1, "PBE0-D3(BJ)": 168.3, "r²SCAN-D4": 157.9, "LC-ωPBE-D3(BJ)": 180.1, "CCSD(T)": 187.1, "ωB97M-V in C-PCM": 160.9}, "energy_without_thermal_terms_by_ωB97M-V_kJ_per_mol": 118.7, "centre": "Ge2", "centre's_charge": 0.66, "centre's_neighbours": [{"atoms": "Ge2–Si3", "group": "SiH₃, which leaves", "length_ang": 4.198, "bond_order": 0, "charge": -0.03}, {"atoms": "Ge2–Si1", "group": "SiH₃", "length_ang": 2.39, "bond_order": 0.97, "charge": 0.4, "angle_from_the_leaving_atom": 66}, {"atoms": "Ge2–F4", "group": "F", "length_ang": 2.011, "bond_order": 0.35, "charge": -0.67, "hydrogen_bonds_accepted": 1, "angle_from_the_leaving_atom": 136}, {"atoms": "Ge2–O6", "group": "OH₂", "length_ang": 2.126, "bond_order": 0.37, "charge": -0.79, "hydrogen_bonds_accepted": 0, "angle_from_the_leaving_atom": 45}, {"atoms": "Ge2–H11", "group": "H", "length_ang": 1.532, "bond_order": 0.94, "charge": -0.1, "angle_from_the_leaving_atom": 74}, {"atoms": "Ge2–H12", "group": "H", "length_ang": 1.534, "bond_order": 0.94, "charge": -0.1, "angle_from_the_leaving_atom": 133}], "other_changing_bonds": [{"atoms": "Si3–H19", "length_ang": 1.877, "bond_order": 0.51}, {"atoms": "O6–H19", "length_ang": 1.209, "bond_order": 0.42}]}, {"point": "the products' complex", "molecules": "GeSiH₆OF⁻ + SiH₄ + 2 H₂O", "free_energy_at_25_C_kJ_per_mol": {"ωB97M-V": 54.2, "PBE0-D3(BJ)": 74.8, "r²SCAN-D4": 61.8, "LC-ωPBE-D3(BJ)": 66.1, "CCSD(T)": 72.9, "ωB97M-V in C-PCM": 55.9}, "energy_without_thermal_terms_by_ωB97M-V_kJ_per_mol": 2.7, "centre": "Ge2", "centre's_charge": 0.68, "centre's_neighbours": [{"atoms": "Ge2–Si3", "group": "SiH₄, which leaves", "length_ang": 4.646, "bond_order": 0, "charge": 0.56}, {"atoms": "Ge2–Si1", "group": "SiH₃", "length_ang": 2.383, "bond_order": 0.97, "charge": 0.4}, {"atoms": "Ge2–F4", "group": "F", "length_ang": 2.199, "bond_order": 0.24, "charge": -0.71, "hydrogen_bonds_accepted": 1}, {"atoms": "Ge2–O6", "group": "OH", "length_ang": 1.944, "bond_order": 0.55, "charge": -0.9, "hydrogen_bonds_accepted": 1}, {"atoms": "Ge2–H11", "group": "H", "length_ang": 1.535, "bond_order": 0.94, "charge": -0.11}, {"atoms": "Ge2–H12", "group": "H", "length_ang": 1.54, "bond_order": 0.93, "charge": -0.11}]}], "barrier": {"at_25_C_kJ_per_mol": {"ωB97M-V": 168.5, "PBE0-D3(BJ)": 174.1, "r²SCAN-D4": 174.2, "LC-ωPBE-D3(BJ)": 187.6, "CCSD(T)": 187.1, "ωB97M-V in C-PCM": 164.7}, "range_over_the_methods_kJ_per_mol": 22.9, "that_range_as_percent_of_ωB97M-V's_barrier": 14, "by_ωB97M-V_it_runs": "from the separate reactants to saddle 1", "its_parts_by_ωB97M-V_kJ_per_mol": {"energy_in_a_vacuum": 50.5, "the_continuum": 62.0, "zero_point_energy": 2.5, "thermal_enthalpy": -0.1, "minus_T_times_entropy": 53.6}, "the_same_rise_by_the_structures'_B3LYP-D4_kJ_per_mol": 187.2}, "rates": [{"celsius": 25, "barrier_by_ωB97M-V_kJ_per_mol": 168.5, "log10_of_the_rate_per_second_with_1_mol_per_L_of_etchant": {"ωB97M-V": -16.7, "PBE0-D3(BJ)": -17.7, "r²SCAN-D4": -17.7, "LC-ωPBE-D3(BJ)": -20.1, "CCSD(T)": -20.0, "ωB97M-V in C-PCM": -16.1}, "log10_of_the_dilute_rate_constant_from_the_separate_reactants_by_ωB97M-V_L_per_mol_s": -16.7}, {"celsius": 80, "barrier_by_ωB97M-V_kJ_per_mol": 178.2, "log10_of_the_rate_per_second_with_1_mol_per_L_of_etchant": {"ωB97M-V": -13.5, "PBE0-D3(BJ)": -14.3, "r²SCAN-D4": -14.3, "LC-ωPBE-D3(BJ)": -16.3, "CCSD(T)": -16.2, "ωB97M-V in C-PCM": -12.9}}], "net_reaction": {"about": "That bond's reaction with the neutral reagent, between separate molecules in the continuum with no explicit water, each at 1 mol/L but for water, which is pure. Against eight measured equilibria, ωB97M-V's net reactions are 28 kJ/mol (109%) too favourable for the four in which HF replaces a borate's OH, and 6 (47%) off on average for the rest. Against the NBS tables (Wagman et al., J. Phys. Chem. Ref. Data 11, Suppl. 2, 1982), ωB97M-V in SMD hydrates a lone HF 14 kJ/mol (43%) too weakly, and a water 4 kJ/mol (16%) too strongly, which by itself makes the side with HF too high.", "smiles": "F + [SiH3][GeH2][SiH3] >> [F][GeH2][SiH3] + [SiH4]", "free_energy_at_25_C_kJ_per_mol": {"ωB97M-V": -35.2, "PBE0-D3(BJ)": -17.0, "r²SCAN-D4": -30.0, "LC-ωPBE-D3(BJ)": -25.3, "CCSD(T)": -23.0, "ωB97M-V in C-PCM": -32.1}, "energy_without_thermal_terms_by_ωB97M-V_kJ_per_mol": -26.7}, "other_saddles_or_held_points": {"about": "These are the structures' own B3LYP-D4 energies, with no thermal terms, above the reactants' complex. None is on the paths above.", "list": [{"between": ["the reactants' complex", "an intermediate with the bond broken and a new group on the centre"], "is_a_saddle": false, "energy_kJ_per_mol": 144.2, "changing_bonds_ang": ["Ge–Si 3.90"]}, {"between": ["the products' complex", "an intermediate with the bond broken and a new group on the centre"], "is_a_saddle": true, "energy_kJ_per_mol": 166.9, "changing_bonds_ang": ["Si–H 1.76", "O–H 1.34"]}, {"between": ["the reactants' complex", "the products' complex"], "is_a_saddle": true, "energy_kJ_per_mol": 171.7, "changing_bonds_ang": ["Ge–Si 3.58", "Ge–F 1.84", "Si–H 1.76", "O–H 1.36"]}]}, "starts_in_the_search": 9261, "series": ["Ge–SiH₃, with H or SiH₃ on the centre, in which what changes is the number of SiH₃ groups on the centre", "Ge(SiH₃)–SiH₃, with H or OH on the centre, in which what changes is the number of OH groups on the centre", "Ge(SiH₃)–SiH₃, with H or F on the centre, in which what changes is the number of F groups on the centre", "MH₂ with two M′H₃ groups, one of which leaves, in which what changes is the elements M and M′", "GeH₂(SiH₃)–SiH₃ with each etchant"], "structures_ang": {"the separate cluster": ["Si -1.481 -1.152 -0.720", "Ge -0.502 0.791 0.270", "Si 1.864 0.550 0.514", "H -1.223 -2.344 0.131", "H -2.951 -0.991 -0.875", "H -0.888 -1.396 -2.061", "H -0.806 2.025 -0.609", "H -1.141 1.042 1.655", "H 2.465 1.764 1.126", "H 2.170 -0.618 1.382", "H 2.494 0.328 -0.813"], "the reactants' complex": ["Si 1.421 0.314 -2.005", "Ge 0.917 -1.521 -0.558", "Si -1.411 -2.061 -0.601", "F -0.438 1.539 1.662", "O -0.888 -0.708 2.863", "O 2.067 2.012 1.213", "O -2.111 2.198 -0.196", "H 0.593 1.499 -1.673", "H 2.857 0.689 -1.917", "H 1.128 -0.080 -3.409", "H 1.713 -2.757 -1.039", "H 1.379 -1.218 0.882", "H -1.737 -3.121 0.389", "H -1.773 -2.558 -1.955", "H -2.240 -0.864 -0.309", "H -0.707 0.154 2.392", "H -0.179 -1.297 2.567", "H 2.096 2.639 0.476", "H 1.094 1.842 1.366", "H -1.463 1.926 0.515", "H -2.317 1.376 -0.664"], "saddle 1": ["Si -0.042 0.789 1.947", "Ge -0.500 2.634 0.493", "Si -1.939 -0.854 -0.795", "F -0.923 3.983 1.659", "O 2.639 -1.397 -0.877", "O 0.924 0.563 -1.706", "O 0.804 -3.102 0.365", "H 0.435 1.382 3.227", "H -1.266 0.001 2.216", "H 1.030 -0.068 1.394", "H 0.709 3.229 -0.248", "H -1.751 2.589 -0.395", "H -2.722 -1.489 -1.942", "H -3.121 -0.224 -0.072", "H -1.849 -2.115 0.071", "H 3.216 -0.990 -0.213", "H 2.067 -0.657 -1.203", "H 0.859 0.712 -2.662", "H 0.032 0.168 -1.446", "H 1.453 -2.493 -0.058", "H -0.056 -2.661 0.245"], "intermediate 1": ["Si -0.427 0.619 2.080", "Ge -0.613 2.434 0.535", "Si 2.491 -0.644 -0.408", "F -0.723 3.816 1.811", "O -2.403 -1.135 -1.164", "O -0.451 0.814 -1.257", "O -0.229 -2.694 -0.604", "H 1.000 0.370 2.401", "H -1.131 1.005 3.333", "H -1.041 -0.619 1.549", "H 0.632 2.965 -0.186", "H -1.954 2.708 -0.157", "H 2.958 0.768 -0.071", "H 3.607 -0.997 -1.385", "H 3.070 -1.339 0.819", "H -1.686 -1.798 -0.998", "H -2.758 -1.360 -2.037", "H 0.345 0.241 -1.092", "H -1.211 0.182 -1.262", "H 0.501 -2.014 -0.609", "H 0.022 -3.323 -1.298"], "saddle 2": ["Si 0.796 0.890 -1.426", "Ge 1.709 -0.501 0.291", "Si -2.017 -1.801 -1.142", "F 2.391 1.108 1.287", "O 0.342 2.629 1.899", "O 0.982 -2.284 -0.610", "O -1.834 0.895 1.945", "H 0.817 0.185 -2.733", "H -0.608 1.253 -1.105", "H 1.588 2.142 -1.548", "H 0.887 -0.903 1.519", "H 3.135 -1.053 0.170", "H -2.997 -2.948 -1.011", "H -2.667 -0.786 -0.223", "H -2.420 -1.237 -2.487", "H 1.161 2.095 1.730", "H 0.458 3.001 2.786", "H 1.392 -2.454 -1.475", "H -0.195 -2.138 -0.847", "H -1.048 1.487 1.879", "H -1.871 0.419 1.100"], "the products' complex": ["Si -1.387 1.177 0.131", "Ge -1.387 -0.826 -1.160", "Si 2.401 0.191 1.330", "F -2.339 -1.561 0.681", "O -0.899 -1.834 2.809", "O -0.496 -0.235 -2.784", "O 1.912 0.881 -2.382", "H -0.677 0.971 1.421", "H -2.784 1.587 0.435", "H -0.724 2.309 -0.575", "H -0.345 -1.921 -0.891", "H -2.700 -1.279 -1.825", "H 1.967 0.196 2.749", "H 1.644 -0.838 0.583", "H 2.151 1.527 0.734", "H -1.448 -1.711 1.983", "H -0.495 -0.968 2.963", "H 1.784 1.551 -1.695", "H -1.040 0.414 -3.254", "H 3.853 -0.111 1.262", "H 1.006 0.481 -2.515"]}, "run_times": ["search by a learned potential (OrbMol-v2) plus a model of solvation, 3 runs (10 to 21 atoms): 19 to 1,012 s each on 16 vCPUs (AMD EPYC, Intel Xeon).", "convergence of saddles, with the descents to their ends, by B3LYP-D4 in C-PCM water, in PySCF, 6 runs (21 atoms): 435 to 1,009 s each on 8 vCPUs (AMD EPYC, Intel Xeon).", "relaxation of the lowest candidates by B3LYP-D4 in C-PCM water, in PySCF, 3 runs (21 atoms): 288 to 311 s each on 8 vCPUs (AMD EPYC).", "vibrations by B3LYP-D4 in C-PCM water, in PySCF, 6 runs (21 atoms): 264 to 592 s each on 16 vCPUs (AMD EPYC, Intel Xeon).", "def2-TZVPD single points in PySCF, in four functionals in SMD water, and in ωB97M-V also in C-PCM and a vacuum, 14 runs (2 to 21 atoms): 11 to 502 s each on 4 vCPUs (AMD EPYC, Intel Xeon).", "relaxation of the lowest candidates by B3LYP-D4 in C-PCM water, in PySCF, 5 runs (2 to 11 atoms): 12 to 149 s each on 4 vCPUs (AMD EPYC, Intel Xeon).", "vibrations by B3LYP-D4 in C-PCM water, in PySCF, 5 runs (2 to 11 atoms): 7 to 152 s each on 4 vCPUs (AMD EPYC, Intel Xeon).", "search by a learned potential (OrbMol-v2) plus a model of solvation, 3 runs (2 to 8 atoms): 11 to 25 s each on 4 vCPUs (AMD EPYC)."]}